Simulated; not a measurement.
{"formula": "Sr2Ag3ZnAl4", "space_group": "P-4m2", "property": "electric field gradients and quadrupole couplings", "method": {"name": "r²SCAN", "program": "dft", "known_error": "In our tests on 74 crystals, 83 quadrupole couplings of various elements lay typically 10% from the measured ones, and within 25% four times in five, though small ones can be far off."}, "notes": ["The gradients are for atoms at rest. Vzz is the tensor's principal value of largest size. A coupling is the size of eQVzz/h, for the isotope's tabulated quadrupole moment Q (Stone, IAEA, INDC(NDS)-0833, 2021). A site's number counts its element's sites in the structure's order."], "caution": "Some of these results are doubtful; see the notes after them.", "structure": {"cell": {"a": 4.466, "c": 10.878}, "sites": [["Sr", "2g", 0, 0.5, 0.2466], ["Ag", "1a", 0, 0, 0], ["Ag", "2g", 0, 0.5, 0.6322], ["Zn", "1b", 0.5, 0.5, 0], ["Al", "1c", 0.5, 0.5, 0.5], ["Al", "1d", 0, 0, 0.5], ["Al", "2g", 0, 0.5, 0.8748]], "relaxed_in": "r²SCAN", "starting_structure": "a calculated one from the Alexandria database"}, "values": {"sites": {"Sr": {"Vzz_1e21_V_per_m2": 1.93, "asymmetry": 0.19, "isotope": "87Sr", "quadrupole_coupling_size_MHz": 14.2, "highest_NQR_line_MHz": 2.36}, "Ag1": {"Vzz_1e21_V_per_m2": null}, "Ag2": {"Vzz_1e21_V_per_m2": null}, "Zn": {"Vzz_1e21_V_per_m2": -1.22, "asymmetry": 0.0, "isotope": "67Zn", "quadrupole_coupling_size_MHz": 3.59, "highest_NQR_line_MHz": 1.08}, "Al1": {"Vzz_1e21_V_per_m2": -0.71, "asymmetry": 0.0, "Vzz_axis": "along c", "isotope": "27Al", "quadrupole_coupling_size_MHz": 2.52, "highest_NQR_line_MHz": 0.755}, "Al2": {"Vzz_1e21_V_per_m2": -0.72, "asymmetry": 0.0, "Vzz_axis": "along c", "isotope": "27Al", "quadrupole_coupling_size_MHz": 2.55, "highest_NQR_line_MHz": 0.766}, "Al3": {"Vzz_1e21_V_per_m2": 0.31, "asymmetry": 0.87, "Vzz_axis": "along c (towards a neighbouring Ag)", "isotope": "27Al", "quadrupole_coupling_size_MHz": 1.11, "highest_NQR_line_MHz": 0.301}}}, "ground_state": {"method": "r²SCAN", "program": "dft", "energy_above_hull_meV_per_atom": 50, "magnetic_order": "none"}, "notes_on_the_results": {"notes": ["In 10²¹ V/m², Vzz comes out as +0.4 (asymmetry 0.00) at Ag1 and +0.19 (asymmetry 0.62) at Ag2. That isn't given as a value, since it changes much with the k-points.", "At Al3, a coarser mesh of k-points changes the gradient by 8%.", "By Löwdin's projections, Al1's p orbital along the axis of Vzz holds 0.86 electrons, and the two across it 0.75 each on average; Al2's p orbital along the axis of Vzz holds 0.85 electrons, and the two across it 0.76 each on average; Al3's p orbital along the axis of Vzz holds 0.85 electrons, and the two across it 0.91 each on average. These counts move charge from anions to cations, so they compare only between sites with like neighbours, and to about 0.03 electron. In our tests an imbalance of under 0.2 electron followed the gradient poorly.", "At Sr and Zn, a coarser mesh of k-points may change the gradient by up to a quarter, or by 0.04 × 10²¹ V/m² where it is small.", "Where the asymmetry is near 1, Vzz's sign and axis say little."]}, "run_times": {"this_property": ["r²SCAN single point with electric field gradients (10 atoms, 1,960 k-points): 21 s on 16 vCPUs (AMD EPYC).", "r²SCAN single point with electric field gradients (10 atoms, 784 k-points): 37 s on 4 vCPUs (AMD EPYC).", "r²SCAN single point (10 atoms, 384 k-points): 26 s on 4 vCPUs (AMD EPYC).", "Together these used 9.8 vCPU-minutes."]}}